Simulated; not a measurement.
{"formula": "ZnS", "space_group": "P3m1", "property": "Bader charges", "method": {"name": "r²SCAN, with Bader's analysis of the density", "program": "our DFT code", "known_error": "In our tests on over 100 crystals, our DFT code's and VASP's mean charges of an element differed by 0.01 e in the median, and by about 0.3 e at most, in perchlorates, where our DFT code's match a calculation with all the electrons."}, "notes": ["A Bader charge is not an oxidation state: in a salt it's usually smaller, and in an alloy it also counts how the atoms share the space.", "Our own script averages the atoms' charges, and gives any maximum of the density on a bond between two like atoms of a non-metal or metalloid to those atoms.", "The remaining notes are on the crystal's structure and ground state.", "The gap in r²SCAN is typically 20 to 30% too narrow, by our tests."], "structure": {"cell": {"a": 3.81, "c": 74.71}, "sites": [["Zn", "1a", 0, 0, 0], ["Zn", "1a", 0, 0, 0.0834], ["Zn", "1a", 0, 0, 0.1668], ["Zn", "1a", 0, 0, 0.2918], ["Zn", "1a", 0, 0, 0.3752], ["Zn", "1a", 0, 0, 0.5001], ["Zn", "1a", 0, 0, 0.6251], ["Zn", "1a", 0, 0, 0.7501], ["Zn", "1a", 0, 0, 0.8751], ["Zn", "1b", "1/3", "2/3", 0.0417], ["Zn", "1b", "1/3", "2/3", 0.2085], ["Zn", "1b", "1/3", "2/3", 0.3335], ["Zn", "1b", "1/3", "2/3", 0.4585], ["Zn", "1b", "1/3", "2/3", 0.5834], ["Zn", "1b", "1/3", "2/3", 0.7083], ["Zn", "1b", "1/3", "2/3", 0.7918], ["Zn", "1b", "1/3", "2/3", 0.9167], ["Zn", "1c", "2/3", "1/3", 0.1251], ["Zn", "1c", "2/3", "1/3", 0.2501], ["Zn", "1c", "2/3", "1/3", 0.4168], ["Zn", "1c", "2/3", "1/3", 0.5418], ["Zn", "1c", "2/3", "1/3", 0.6667], ["Zn", "1c", "2/3", "1/3", 0.8334], ["Zn", "1c", "2/3", "1/3", 0.9584], ["S", "1a", 0, 0, 0.0522], ["S", "1a", 0, 0, 0.1356], ["S", "1a", 0, 0, 0.2605], ["S", "1a", 0, 0, 0.344], ["S", "1a", 0, 0, 0.4689], ["S", "1a", 0, 0, 0.5938], ["S", "1a", 0, 0, 0.7188], ["S", "1a", 0, 0, 0.8438], ["S", "1a", 0, 0, 0.9688], ["S", "1b", "1/3", "2/3", 0.0104], ["S", "1b", "1/3", "2/3", 0.1773], ["S", "1b", "1/3", "2/3", 0.3022], ["S", "1b", "1/3", "2/3", 0.4273], ["S", "1b", "1/3", "2/3", 0.5522], ["S", "1b", "1/3", "2/3", 0.6771], ["S", "1b", "1/3", "2/3", 0.7605], ["S", "1b", "1/3", "2/3", 0.8855], ["S", "1c", "2/3", "1/3", 0.0938], ["S", "1c", "2/3", "1/3", 0.2189], ["S", "1c", "2/3", "1/3", 0.3856], ["S", "1c", "2/3", "1/3", 0.5105], ["S", "1c", "2/3", "1/3", 0.6355], ["S", "1c", "2/3", "1/3", 0.8022], ["S", "1c", "2/3", "1/3", 0.9271]], "relaxed_in": "r²SCAN", "starting_structure": "a calculated one from the Materials Project"}, "values": {"mean_charges_e": {"Zn": 0.97, "S": -0.97}, "mean_basin_volumes_Å3": {"Zn": 13.1, "S": 26.0}}, "ground_state": {"method": "r²SCAN", "program": "our DFT code", "energy_above_hull_meV_per_atom": 0, "magnetic_order": "none"}, "run_times": {"this_property": ["Our DFT code, r²SCAN single point with Bader charges (48 atoms, 100 k-points): 71 s on 16 vCPUs (Intel Xeon)."]}}